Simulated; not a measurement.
{"property": "adsorption energy", "adsorbate": "F2", "adsorbate_name": "fluorine", "adsorbate_formula": "F2", "surface": "TiN(111), with a full layer of NH in the places of the next N", "series": ["Adsorption of the halogens on TiN(111), with a full layer of NH in the places of the next N, changing the halogen", "Adsorption of fluorinating gases on TiN(111), with a full layer of NH in the places of the next N, changing the gas", "Adsorption of F2 on NHx-ended nitrides, changing the nitride", "Adsorption of F2 on TiN(111), changing how the surface is ended"], "definition": "The energy of the slab with one adsorbate, less those of the relaxed clean slab and the free adsorbate, so that a negative one means binding. It has no zero-point, thermal or spin–orbit term.", "method": "Plane-wave PAW DFT, with a dipole correction and Gaussian smearing of 0.2 eV, extrapolated to none. r²SCAN+rVV10 relaxed the slabs at a cutoff of 570 eV with a shifted 2×2 mesh, and their energies are single points with a shifted 3×3 mesh. rev-vdW-DF2, vdW-DF2 and RPBE each relaxed the lowest structure and its references again, with no search of its own (so a looser form may be lower in it) and with the slab scaled to its own lattice, at 510 eV (570 for vdW-DF2). The free adsorbate is in a box, at Γ with 0.01 eV of smearing. The DFT code's cutoffs are the middle of a smooth edge, and its single points have its search for lower electronic states. The slab's runs have no spin.", "slab": "The slab was cut from the bulk crystal, with 7 atomic layers, of which 4 are Ti. The lowest 3 are held at the bulk's places. A held layer of O covers its back. Its cell has 48 Ti, 48 N, 12 H and 12 O, and one adsorbate on one side, which is 1.08 per nm².", "search": "The learned potential PET-MAD with D3 and another learned potential proposed poses from 208 starts and 24 further moves. DFT took a few steps in 7 trials, and went on to relax 3. The search was for the whole molecule, and didn't look for its reactions, whose products may lie much lower. Starts were put in contact, so a barrier may lie between the gas and a structure here.", "known_errors": "This sort of face wasn't checked against measurements. On others r²SCAN+rVV10 mostly bound small adsorbates too strongly, with mean errors of 23% for atoms, radicals and CO on bare metals, 31% for other molecules there and 41% on bare conducting compounds. Against the RPA on its own structures, on Cu, Ru, Mo and TiN, r²SCAN+rVV10 bound molecules more strongly by 0.42 eV on average (44%, in 38 cases), and atoms and radicals by 0.45 eV (12%, in 17). rev-vdW-DF2 did so by 21% and 13%. In 70 random cases, two searches that were at least as thorough as this one differed by over 0.05 eV in five (by up to 1.2 eV, or about 50%), and in a sixth only one of them found a minimum with the molecule whole. So a lower structure is missed in a few per cent or more. In 25 cases, 1.3 to 2 times the area moved the energy by 0.02 eV on average (1%), and 0.19 at most. On ten metallic faces two more held layers moved CO's and O's energies by 0.06 eV on average (2%), and by 0.13 at most.", "notes": ["The full, ordered layer is an idealised ending."], "outcome": "No start stayed whole when DFT relaxed it, even one that began with no bond to the surface, so there is no value for the whole adsorbate. The rest is for the lowest product of those starts or of the same at other sites, which needn't be the lowest that there is.", "energy_of_that_product_eV": {"r²SCAN+rVV10": -7.26, "rev-vdW-DF2": -6.62, "vdW-DF2": -7.62, "RPBE": -6.53}, "agreement": "The 4 functionals agree on the sign. They span 1.09 eV, or 15% of r²SCAN+rVV10's value.", "in_r²SCAN+rVV10": {"geometry": {"about": "A bond here is a distance within 0.4 Å of the sum of two covalent radii, or 0.3 Å with H.", "binding": "It is split into 2 × F (bonded to the surface's Ti). Within the adsorbate 1 F–F bond opened. Within the slab 3 Ti–N bonds opened.", "bonds_to_the_surface": {"adsorbate F to surface Ti (which had 6 N among its neighbours)": {"ang": [1.83, 1.85], "bond_index_ICOBI": [0.74, 0.68]}}, "hydrogen_bonds_ang": [{"surface N–H···F": 2.2}], "height_of_its_lowest_F_over_the_outermost_N_ang": 2.22, "largest_move_in_the_slab_but_for_H_ang": {"Ti": 2.08}, "shortest_distance_to_its_periodic_images_ang": 8.03}, "rVV10's_term_within_the_whole_eV": 0.01, "bader_charges_e": {"net_on_the_adsorbate's_atoms": -1.4, "at_its_closest_bonds_before_and_after": {"adsorbate F": [0.0, -0.69], "surface Ti (which had 6 N among its neighbours)": [2.0, 2.28]}}, "dipole_of_the_free_adsorbate_debye": 0.0, "work_function_clean_and_covered_eV": [2.49, 4.1], "d_band_centre_of_the_clean_site_from_the_fermi_level_eV": {"Ti": 1.08}, "structure": {"about": "In Å, from the slab's nearest atom, with z along the outward normal.", "cell_ang": [[10.347, 0.0, 0.0], [-5.174, 8.961, 0.0], [0.0, 0.0, 27.0]], "adsorbate": ["F 0.42 1.31 1.24", "F -0.05 -1.14 1.43"], "nearest_atoms_of_the_slab": ["Ti 0.00 0.00 0.00", "H -1.30 -2.09 -0.07", "H 1.47 2.78 -0.01", "H -1.33 2.04 -0.06", "N -1.06 -1.56 -0.91", "N -1.10 1.45 -0.87", "H 2.36 -0.06 -0.04", "N 1.71 -0.08 -0.83", "H 1.52 -3.00 0.00", "N 1.56 2.92 -1.02", "N 1.56 -3.06 -1.01", "H -0.94 4.41 -0.01", "Ti -0.15 2.85 -2.10", "H -0.96 -4.56 -0.01", "Ti 2.39 1.43 -2.12", "N 0.72 -1.60 -3.34", "N 0.71 1.45 -3.33", "N -1.94 -0.07 -3.34"]}}, "as_the_other_functionals_relaxed_it": {"rev-vdW-DF2": {"lattice_longer_by_percent": 0.1, "bond_from_its_F_to_Ti_ang": 1.84}, "vdW-DF2": {"lattice_longer_by_percent": 2.5, "bond_from_its_F_to_Ti_ang": 1.88}, "RPBE": {"lattice_longer_by_percent": 1.2, "bond_from_its_F_to_Ti_ang": 1.86}}, "orbital_levels_from_the_vacuum_eV": {"about": "An empty level within 1.2 eV of the vacuum is left out.", "r²SCAN+rVV10": {"free_adsorbate": {"highest_filled": -9.88, "lowest_empty": -5.14}}}, "runs_below": "They are those on the slab with its adsorbate, and any that ran out of memory. The references' had like inputs, and are left out with their warnings. The first steps were stopped after six on purpose, which the DFT code can call a failure.", "run_times": ["relaxations with a learned potential, and not DFT (122 atoms): 19 s on one shared H100.", "search for poses with the learned potential PET-MAD-S 1.6.0 and D3 (122 atoms): 890 s on 16 vCPUs (AMD EPYC).", "r²SCAN+rVV10 first steps from several poses in the DFT code, 2 runs (122 atoms): 637 to 702 s each on 8 vCPUs (AMD EPYC).", "r²SCAN+rVV10 relaxation, 3 runs (122 atoms): 84 to 1,367 s each on 8 vCPUs (AMD EPYC, Intel Xeon).", "r²SCAN+rVV10 single point, 2 runs (122 atoms): 375 to 910 s each on 8 vCPUs (AMD EPYC).", "rev-vdW-DF2 relaxation (122 atoms): 205 s on 8 vCPUs (AMD EPYC).", "rev-vdW-DF2 single point (122 atoms): 85 s on 8 vCPUs (AMD EPYC).", "vdW-DF2 relaxation (122 atoms): 300 s on 8 vCPUs (AMD EPYC).", "vdW-DF2 single point (122 atoms): 183 s on 8 vCPUs (AMD EPYC).", "RPBE relaxation (122 atoms): 301 s on 8 vCPUs (Intel Xeon).", "RPBE single point (122 atoms): 79 s on 8 vCPUs (AMD EPYC)."]}